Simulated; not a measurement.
{"formula": "MoS2", "space_group": "P6_3/mmc", "property": "point defect", "of": {"defect": "Cl on S's site"}, "method": {"name": "HSE06 supercell at one k-point, with the atoms relaxed from where r²SCAN+rVV10 left them after a search in PBEsol, and corrected for its size, with r²SCAN+rVV10's changes of energy in a larger supercell of 114 atoms", "program": "VASP 6.6.1, with our DFT code for the band gap and the permittivities, and pydefect 0.10.1 for the correction", "known_error": "Twenty donors' levels were 0.13 eV from measured ones on average, but the eight deeper than 0.1 eV were 0.3 off and the worst 1.2; those tests had no larger supercell and no relaxation in the hybrid."}, "notes": ["Charges from +1 to −1 were calculated, in a supercell of 54 atoms whose images lie 9.5 Å apart. There, at one mean-value k-point, away from Γ, VASP relaxed nine defect structures with PBEsol, and then, with r²SCAN+rVV10, the best at each charge that the defect held. A relaxation stops, often at its first step in the second functional, once it is predicted to gain under 4 meV more in the first or 8 meV in the second, and that gain is counted. One that runs out of steps may have up to 50 meV left. The size correction (after Kumagai and Oba) uses a static permittivity of 5.6 to 14.8 by axis.", "Only the nearest neighbours are listed, so longer bonds may be left out."], "caution": "Some of these results are doubtful; see the notes after them.", "structure": {"cell": {"a": 3.176, "c": 12.514}, "sites": [["Mo", "2b", 0, 0, 0.25], ["S", "4f", "1/3", "2/3", 0.1258]], "relaxed_in": "r²SCAN+rVV10", "starting_structure": "a calculated one from the Materials Project"}, "values": {"host_band_gap_eV": 1.35, "stable_charges": [1, 0], "further_charges_may_be_stable": true, "transition_levels": [{"charges": "+1/0", "above_valence_band_eV": 0.91, "below_conduction_band_eV": 0.44}], "capture_of_a_carrier": {"charge_before": 0, "captures": "hole", "zero_phonon_line_eV": 0.91, "relaxation_energy_eV": 0.26, "mean_phonon_energy_meV": 29, "huang_rhys_factor": 9.1, "classical_barrier_to_nonradiative_capture_eV": 0.39, "emission_peak_if_radiative_eV": 0.64, "emission_width_at_300_K_eV": 0.29}}, "ground_state": {"method": "r²SCAN+rVV10", "program": "our DFT code", "energy_above_hull_meV_per_atom": 5, "magnetic_order": "none"}, "notes_on_the_results": {"notes": ["The perfect crystal gains by a distortion that a defect or a carrier set off in another calculation, so it is probably unstable at 0 K, and these numbers are for the undistorted form.", "VASP then relaxed the perfect cell and four of the defect's structures in HSE06, on the same lattice but without dispersion forces. The perfect cell's atoms moved by up to 0.02 Å, which gained 0.19 eV, and the defect's structures were given the same moves beforehand. The valence-band top is the perfect cell's highest level, moved by r²SCAN's step from its k-point to the true top. The gap of 1.35 eV is HSE06's by our DFT code on r²SCAN's structure, less the 0.09 eV by which relaxing narrowed it at the cell's k-point.", "With r²SCAN+rVV10, VASP also relaxed the states that are stable or nearly so in a larger supercell, of 114 atoms whose images lie 13.8 Å apart, and corrected them likewise. That changed their energies by −0.07 eV at +1, +0.05 eV at 0 and −0.03 eV at −1. HSE06 wasn't run in that cell, and its energies at those charges are given the same changes. A still larger cell might move a level by up to as much again, either way.", "As the Fermi level rises through the gap, the defect's charge goes from +1 to 0. (+1/0) lies 0.91 eV above the valence-band top and 0.44 eV below the conduction-band bottom. No negative state was found to be stable in the gap (but no starting structure put a second electron into the first one's distortion).", "Counting from the valence-band top, the study from r²SCAN+rVV10's energies, in HSE06's gap of 1.44 eV on r²SCAN's structure, has (+1/0) at 0.95 eV. That study's energy at a charge of 0 isn't plain r²SCAN's, whose self-interaction tends to spread a carrier. The trapped electron's energy is taken from its orbital, as calculated in the same structure without that carrier. Not all of that study's levels are settled.", "At a charge of +1, it has 3 Mo at 2.44 Å, where S had 3 Mo at 2.39 Å. At a charge of 0, with one unpaired electron and 63% of the atoms' spin on one Mo, it has 3 Mo at 2.46 to 2.71 Å, where S had 3 Mo at 2.39 Å.", "The defect's own relaxation in HSE06 gained 0.00 eV at +1, 0.01 eV at 0 and 0.02 eV at −1. With self-interaction taken out, the study in r²SCAN traps an electron 0.49 eV from the conduction-band bottom, at a charge of 0. Methods can differ by half an eV or more on such a carrier, even on one structure.", "At a charge of 0 the defect can capture a hole from the valence-band top, which frees 0.91 eV. The atoms then move, by 1.8 amu^½ Å in mass-weighted distance, and give 0.26 eV to phonons, so the emission peaks at 0.64 eV. By the forces that set off that motion, the phonons' mean energy is 29 meV, and so the Huang–Rhys factor is 9.1. That makes the band 0.21 eV wide at half its height in the cold, and 0.29 eV at 300 K. The two states' parabolas cross 0.39 eV up, which is the classical barrier to capture without light. Any error in HSE06's gap passes into these energies. Stiff modes rule the phonons' mean energy, so the Huang–Rhys factor is a lower bound. In our one test, HSE06 put the emission of C in GaN 0.6 eV too low.", "The remaining notes are on the crystal's structure and ground state.", "The crystal lies 5 meV per atom above another structure of this formula, a measured one (COD 1531960) in space group P6_3/mmc too but with its atoms arranged differently.", "At its size, the gap in r²SCAN+rVV10 is typically 20 to 40% too narrow, by our tests, and can be under half the real one."]}, "run_times": {"this_property": ["Our DFT code, r²SCAN single point, 2 runs (6 atoms): 3 s (98 k-points) and 3 s (432 k-points) on 4 vCPUs.", "Our DFT code, r²SCAN single point with band energies, 4 runs (6 atoms): from 3 s (98 k-points, bands at 6 k-points) to 6 s (243 k-points, bands at 4 k-points) on 4 vCPUs, summing to 18 s.", "Our DFT code, HSE06 single point with band energies (6 atoms, 243 k-points, bands at 3 k-points): 27 s on 16 vCPUs (AMD EPYC).", "Our DFT code, r²SCAN DFPT Γ-point phonons, permittivity and Born charges with their ground state (6 atoms, 243 k-points, 243-point k-mesh for the density and further k-points of its own for the field's response): 13 s on 16 vCPUs (AMD EPYC).", "pydefect, finite-size charge corrections, 22 runs: 2 to 4 s each on 4 vCPUs, summing to 65 s.", "Its runs, timed or not, include those on the perfect crystal, and the semilocal search for the defect's structures."]}}